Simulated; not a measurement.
{"formula": "NaEuS2", "space_group": "R-3m", "property": "plasma frequency and Fermi velocity", "method": {"name": "r²SCAN", "program": "The DFT code and BoltzTraP2 26.3.1", "known_error": "In our tests on 28 metals, its plasma frequencies missed the measured ones by 13% in the median and were mostly too high, most of all in the magnets Fe and FeSn, at 1.7 and 2.6 times the measured."}, "notes": ["BoltzTraP2 interpolated the bands from 663 irreducible k-points. The sums over the Fermi surface are at 300 K, without spin–orbit coupling. The plasma frequency is Drude's, unscreened. All electrons are taken to have one mean free path λ, which isn't calculated. Correlations that make electrons heavier are left out.", "r²SCAN puts europium's filled 4f states too high, so the real crystal may be a semiconductor, with no Fermi surface.", "These are the figures of the magnetic order that is given, and can change much with that order.", "The remaining notes are on the crystal's structure and ground state.", "r²SCAN can make the volume of a compound of divalent Eu 5% too small. It also binds trivalent Eu too weakly, by about 0.6 eV for each Eu atom beyond its usual error, in our test against measurement.", "r²SCAN can choose the wrong magnetic order in a metal."], "caution": "The crystal's structure or ground state is in some doubt; see the notes after the results.", "structure": {"cell": {"a": 4.108, "c": 19.548}, "sites": [["Na", "3a", 0, 0, 0], ["Eu", "3b", 0, 0, 0.5], ["S", "6c", 0, 0, 0.2437]], "relaxed_in": "r²SCAN", "starting_structure": "a calculated one from the Materials Project"}, "values": {"plasma_frequency_eV": 1.44, "rms_fermi_velocity_1e5_m_per_s": 1.64, "resistivity_times_mean_free_path_1e-16_ohm_m2": 46.4, "lowest_plasma_frequency_eV": 0.74, "highest_plasma_frequency_eV": 1.69, "resistivity_times_mean_free_path_along_best_axis_1e-16_ohm_m2": 37.1, "resistivity_times_mean_free_path_along_worst_axis_1e-16_ohm_m2": 93.4, "spin_polarisation_of_current_percent": 100}, "ground_state": {"method": "r²SCAN", "program": "dft", "energy_above_hull_meV_per_atom": 38, "magnetic_order": "ferromagnetic", "kind_of_order_is_decided_in_this_method": false}, "notes_on_the_results": {"notes": ["The plasma frequency is 1.69 eV in the ab plane and 0.74 along c, with a root mean square of 1.44.", "The resistivity times λ is 37.1 × 10⁻¹⁶ Ω m² in the ab plane and 93.4 along c, with a harmonic mean of 46.4.", "The mean plasma frequency is 1.44 eV for the majority spin and 0.00 eV for the minority spin, which add in squares. In these sums the two spins have 0.71 and 0.00 states per eV and atom. With one relaxation time, the current's spin polarisation is 100%, in favour of the majority spin.", "The remaining notes are on the crystal's structure and ground state.", "Learned potentials relaxed some other structures of this formula and put them higher, and DFT didn't calculate them, so one may still be lower.", "Its Eu has a moment of about 6 μB, which marks it as trivalent, or nearly so. The real trivalent ion has no moment in its ground state, since its orbital moment, which is left out here, cancels its spin. r²SCAN also puts its one empty majority-spin 4f level at or just above the Fermi level, which closes any real gap or makes it far too narrow.", "The magnetic order is undecided, since the lowest states are too close to rank with confidence.", "r²SCAN puts europium's filled 4f states too high, which often closes a gap, and then makes its magnetic order unreliable. In that functional the crystal's electrons nearly fill whole bands, so the real one may well be a semiconductor."]}, "run_times": {"this_property": ["r²SCAN single point with band energies, 5 runs (4 atoms, 2,704 k-points, spin-polarised): from 12 s (bands at 98 k-points) to 19 s (bands at 320 k-points) on 16 vCPUs (AMD EPYC), summing to 78 s.", "BoltzTraP2, band interpolation and Boltzmann transport, 3 runs (4 atoms, 6 bands): from 5 s (213 irreducible k-points) to 6 s (663 irreducible k-points) on 4 vCPUs (AMD EPYC), summing to 17 s.", "Together these used 22 vCPU-minutes."]}}